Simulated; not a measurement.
{"formula": "ScAl2", "space_group": "Fd-3m", "property": "relaxed structure and ground state", "method": {"name": "r²SCAN+rVV10", "program": "dft", "in_general": "The crystal is relaxed with density functional theory in a plane-wave PAW code, using r²SCAN+rVV10, with spin. That is r²SCAN, a meta-GGA functional, with the nonlocal rVV10 term for dispersion forces. DFT starts from a learned potential's guess (PET-MAD or PET-OMat) where that lies near the starting structure, and from the starting structure too where the guess goes far. A few collinear magnetic orders are tried wherever a moment survives, and the relaxation keeps the starting symmetry unless such an order lowers it. All this is at 0 K, for perfectly ordered crystals, without zero-point energy, spin–orbit coupling or a Hubbard U."}, "structure": {"origin_choice": 2, "cell": {"a": 7.544}, "sites": [["Sc", "8a", 0.125, 0.125, 0.125], ["Al", "16d", 0.5, 0.5, 0.5]], "relaxed_in": "r²SCAN+rVV10", "starting_structure": "a calculated one from the Materials Project", "before_relaxation": {"space_group": "Fd-3m", "origin_choice": 2, "cell": {"a": 7.555}, "sites": [["Sc", "8a", 0.125, 0.125, 0.125], ["Al", "16d", 0.5, 0.5, 0.5]]}}, "values": {"volume_Å3_per_atom": 17.89, "density_g_per_cm3": 3.06, "formation_energy_eV_per_atom": -0.533, "cohesive_energy_eV_per_atom": 4.43, "band_gap_eV": 0.0, "magnetic_order": "none"}, "notes_on_the_results": {"notes": ["Relaxed ScAl₂: space group Fd-3m, 6 atoms in the primitive cell, 17.89 Å³ per atom, 3.06 g/cm³", "Neighbours: Sc has 12 Al at 3.13 Å and 4 Sc at 3.27 Å. Al has 6 Al at 2.67 Å and 6 Sc at 3.13 Å [icosahedron].", "Formation energy: −0.533 eV per atom, from hcp Sc (space group P6_3/mmc, ferromagnetic in r²SCAN+rVV10, unlike the real metal; the moments lower it by about 40 meV per atom) and fcc Al (space group Fm-3m).", "Cohesive energy: 4.43 eV per atom, from free atoms. The elements' own are Sc 4.21, Al 3.74. The calculated values leave out spin–orbit coupling, which hardly changes the cohesive energy of this crystal. That estimate has only the changes in the elements' own cohesive energies.", "Magnetism: no moments. No lower state came from starting with parallel or opposed spins.", "Band gap (r²SCAN+rVV10): none, so it is a metal. The density of states at the Fermi level, averaged over about 0.1 eV, is 0.57 per eV per atom."]}, "run_times": {"this_calculation": ["r²SCAN+rVV10 single point, 9 runs (6 atoms): from 3 s (8×8×8 k-mesh, light settings) to 8 s (7×7×7 k-mesh, spin-polarised, light settings) on 4 vCPUs, summing to 49 s.", "r²SCAN+rVV10 single point, 3 runs (12 atoms, spin-polarised, light settings): from 4 s (216 k-points) to 12 s (256 k-points) on 16 vCPUs, summing to 21 s.", "r²SCAN+rVV10 relaxation (6 atoms, 7×7×7 k-mesh, 5 steps): 6 s on 4 vCPUs (AMD EPYC).", "r²SCAN+rVV10 single point with band energies (6 atoms, 432 k-points, bands at 72 k-points): 7 s on 4 vCPUs (Intel Xeon).", "Together these used 9.7 vCPU-minutes."]}}